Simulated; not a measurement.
{"formula": "AgNbO3", "space_group": "Pbcm", "property": "relaxed structure and ground state", "method": {"name": "r²SCAN", "program": "ABINIT 10.8.3", "in_general": "The crystal is relaxed with density functional theory in ABINIT, a plane-wave PAW code, using r²SCAN, a meta-GGA functional, with spin. DFT starts from a learned potential's guess (PET-MAD or PET-OMat) where that lies near the starting structure, and from the starting structure too where the guess goes far. A few collinear magnetic orders are tried wherever a moment survives, and the relaxation keeps the starting symmetry unless such an order lowers it. All this is at 0 K, for perfectly ordered crystals, without zero-point energy, spin–orbit coupling, a Hubbard U or long-range dispersion forces. ABINIT's PAW files are the JTH set, which was made with PBE.", "caveats": ["With this program's PAW files, the formation energies of some oxides, nitrides and fluorides lay 0.04 to 0.07 eV per atom from another program's in tests."]}, "values": {"volume_Å3_per_atom": 12.23, "density_g_per_cm3": 6.76, "formation_energy_eV_per_atom": -2.077, "band_gap_eV": 2.02, "least_direct_gap_eV": 2.05, "magnetic_order": "none"}, "structure": {"cell": {"a": 5.571, "b": 5.635, "c": 15.58}, "sites": [["Ag", "4c", 0.2414, 0.25, 0], ["Ag", "4d", 0.2378, 0.2213, 0.25], ["Nb", "8e", 0.2563, 0.7193, 0.125], ["O", "4c", 0.8088, 0.25, 0], ["O", "4d", 0.3055, 0.7714, 0.25], ["O", "8e", 0.041, 0.0334, 0.6398], ["O", "8e", 0.4612, 0.0414, 0.1102]], "relaxed_in": "r²SCAN", "starting_structure": "a measured one from the Crystallography Open Database", "before_relaxation": {"space_group": "Pbcm", "cell": {"a": 5.546, "b": 5.603, "c": 15.636}, "sites": [["Ag", "4c", 0.2445, 0.25, 0], ["Ag", "4d", 0.2423, 0.2274, 0.25], ["Nb", "8e", 0.2548, 0.7234, 0.125], ["O", "4c", 0.8043, 0.25, 0], ["O", "4d", 0.3022, 0.7664, 0.25], ["O", "8e", 0.0334, 0.0273, 0.6387], ["O", "8e", 0.4662, 0.0364, 0.1113]]}}, "measured": ["Measured at 292 K: a = 5.546 Å, b = 5.603 Å and c = 15.636 Å (Fábry et al., Acta Crystallographica C, 2000; COD 1100916). The relaxed volume is 0.7% larger. In the measured cell, the relaxed fractional coordinates put every atom within 0.06 Å of its measured place."], "notes_on_the_results": {"notes": ["Relaxed AgNbO₃: space group Pbcm, 40 atoms in the primitive cell, 12.23 Å³ per atom, 6.76 g/cm³", "Neighbours: Ag1 has 9 O (3 at 2.41 and 6 at 2.74 to 2.90 Å) [3 more O at 3.13 to 3.16 Å]. Ag2 has 8 O at 2.46 to 2.72 Å [2 more O at 3.04 to 3.12 Å]. Nb has 6 O at 1.88 to 2.18 Å [NbO₆ octahedron, uneven bonds, angles 83 to 98°]. O1 has 2 Nb at 1.99 Å (159° apart) and 3 Ag (1 at 2.41 and 2 at 2.83 Å). O2 has 2 Nb at 1.99 Å (157° apart) and 2 Ag at 2.56 Å. O3 has 2 Nb at 1.88 and 2.18 Å (164° apart) and 3 Ag (1 at 2.46, 1 at 2.72 and 1 at 2.74 Å). O4 has 2 Nb at 1.88 and 2.16 Å (151° apart) and 3 Ag (1 at 2.41, 1 at 2.71 and 1 at 2.90 Å). The shortest Ag–Nb distance is 3.29 Å, Ag–Ag 3.87 Å and Nb–Nb 3.89 Å.", "Formation energy: −2.077 eV per atom, from fcc Ag (space group Fm-3m), bcc Nb (space group Im-3m) and O₂ molecules.", "Magnetism: no moments survive from a start with parallel spins.", "Band gap (r²SCAN): 2.02 eV, indirect, from a point near k = (0.45, 0.15, 0) to a point near k = (0.5, 0.48, 0). The least direct gap is 2.05 eV, at a point near k = (0.5, 0.47, 0). Here k is in the reciprocal axes of the conventional cell."]}, "run_times": {"this_calculation": ["The learned potential PET-MAD, first guess at the structure, which DFT may not use (40 atoms): 9 s on 4 vCPUs (AMD EPYC).", "ABINIT, r²SCAN single point, 2 runs (40 atoms): 17 min (12 k-points, spin-polarised, light settings) and 26 min (50 k-points) on 16 vCPUs (AMD EPYC).", "The learned potential PET-OMat, finite-difference Hessian to precondition DFT's relaxation (40 atoms): 12 s on 4 vCPUs (AMD EPYC).", "ABINIT, r²SCAN relaxation (40 atoms, 12 k-points, 4 steps): 41 min on 16 vCPUs (AMD EPYC).", "ABINIT, r²SCAN single point with band energies (40 atoms, 18 k-points, bands at 119 k-points): 44 min on 16 vCPUs (AMD EPYC).", "Together these used 34 vCPU-hours."]}}